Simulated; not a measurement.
{"formula": "Ga2AlCrS6", "space_group": "C2/c", "property": "electric field gradients and quadrupole couplings", "method": {"name": "r²SCAN", "program": "dft", "known_error": "In our tests on 74 crystals, none a known magnet or with a U, 83 quadrupole couplings lay typically 10% from the measured ones, but small ones can be far off, and in four salts with nearly degenerate d orbitals Fe's Mössbauer splittings were mostly 1.6 to 3 times too large."}, "notes": ["The gradients are for atoms at rest. Vzz is the tensor's principal value of largest size. A coupling is the size of eQVzz/h, for the isotope's tabulated quadrupole moment Q (Stone, IAEA, INDC(NDS)-0833, 2021). A site's number counts its element's sites in the structure's order.", "The gradients are those of the magnetic state, whose order, uneven filling of the orbitals or slight distortion can give a site a gradient or an asymmetry that the structure's symmetry forbids. Where it makes a site's atoms differ, the largest is given. An NQR line leaves out the hyperfine field of that order, which would split it.", "The remaining notes are on the crystal's structure and ground state.", "r²SCAN can choose the wrong magnetic order, or give one to a crystal that really has none."], "caution": "Some of these results are doubtful; see the notes after them.", "values": {"sites": {"Ga": {"Vzz_1e21_V_per_m2": 3.47, "asymmetry": 0.91, "isotope": "69Ga", "quadrupole_coupling_size_MHz": 14.3, "highest_NQR_line_MHz": 8.09}, "Al": {"Vzz_1e21_V_per_m2": -1.34, "asymmetry": 0.03, "Vzz_axis": "towards a neighbouring S", "isotope": "27Al", "quadrupole_coupling_size_MHz": 4.75, "highest_NQR_line_MHz": 1.43}, "Cr": {"Vzz_1e21_V_per_m2": 0.93, "asymmetry": 0.07, "isotope": "53Cr", "quadrupole_coupling_size_MHz": 3.38, "highest_NQR_line_MHz": 1.69}, "S1": {"Vzz_1e21_V_per_m2": 5.99, "asymmetry": 0.22, "isotope": "33S", "quadrupole_coupling_size_MHz": 10.0, "highest_NQR_line_MHz": 5.06}, "S2": {"Vzz_1e21_V_per_m2": -10.9, "asymmetry": 0.86, "isotope": "33S", "quadrupole_coupling_size_MHz": 18.3, "highest_NQR_line_MHz": 10.2}, "S3": {"Vzz_1e21_V_per_m2": -15.6, "asymmetry": 0.23, "isotope": "33S", "quadrupole_coupling_size_MHz": 26.2, "highest_NQR_line_MHz": 13.2}}}, "structure": {"cell": {"a": 11.611, "b": 10.672, "c": 6.2, "beta": 100.48}, "sites": [["Ga", "8f", 0.1836, 0.0939, 0.3001], ["Al", "4e", 0, 0.7604, 0.25], ["Cr", "4e", 0, 0.4113, 0.25], ["S", "8f", 0.1099, 0.413, 0.6221], ["S", "8f", 0.1199, 0.2649, 0.1018], ["S", "8f", 0.1282, 0.0893, 0.63]], "relaxed_in": "r²SCAN", "starting_structure": "a calculated one from the Alexandria database"}, "ground_state": {"method": "r²SCAN", "program": "dft", "energy_above_hull_meV_per_atom": 40, "magnetic_order": "antiferromagnetic"}, "notes_on_the_results": {"notes": ["By Löwdin's projections, Al's p orbital along the axis of Vzz holds 0.59 electrons, and the two across it 0.56 each on average. These counts move charge from anions to cations, so they compare only between sites with like neighbours, and to about 0.03 electron. In our tests an imbalance of under 0.2 electron followed the gradient poorly.", "Where the asymmetry is near 1, Vzz's sign and axis say little.", "The remaining notes are on the crystal's structure and ground state.", "Without a U, the gap in r²SCAN of a compound with moments on an open d shell can be several times too narrow."]}, "run_times": {"this_property": ["r²SCAN single point with electric field gradients (40 atoms, 54 k-points, spin-polarised): 35 s on 16 vCPUs (AMD EPYC).", "r²SCAN single point (40 atoms, 54 k-points, spin-polarised): 66 s on 16 vCPUs (AMD EPYC).", "Together these used 27 vCPU-minutes."]}}